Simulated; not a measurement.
{"formula": "RbCuCrF6", "space_group": "C2", "property": "relaxed structure and formation energy", "method": {"name": "r²SCAN+U (U = 3 eV on Cu and 1 eV on Cr)", "program": "dft", "known_error": "On oxides, oxysalts and halides of mono- and divalent Cu in our tests, each left out of the fit of its elements' energies, it missed measured formation enthalpies by 0.02 eV per atom on average. Its competing phases and elements may have used any of our builds. Put on one zero, their energies agreed within 0.13 meV per atom in nine of ten, but about one magnetic run in fifty ended in another state."}, "notes": ["A learned potential took the relaxation's first steps, and DFT finished it. No distortion of lower symmetry was looked for, except any that an order of spins or orbitals brings, so the crystal may be unstable against one.", "The hull is built from a list of measured and predicted phases of these elements, in the same method. Most of those were relaxed by a learned potential and then loosely by DFT, which in a few left the potential's cell as it was.", "The energies of the metals with a U, and of O₂, F₂ and Cl₂, each have a shift that is fitted to measured formation enthalpies.", "In our tests on fluorides of Cr and Co, the method favoured the metal's higher valence by about 0.2 eV per metal atom, which bears on the energy above the hull.", "A label such as Rb1 counts that element's sites, in the structure's order.", "The crystal's structure is within 0.1 Å of space group Imm2.", "The formation energy is relative to bcc Rb, Cu's fitted energy, Cr's fitted energy and F₂'s fitted energy.", "Its gap is called direct or indirect in the zone of the magnetic cell, which is twice as large as the crystal's primitive cell and folds its bands.", "In our tests on five chlorides and bromides, the gap in r²SCAN with a U was up to 1.5 eV too narrow. We have tested no fluoride, whose gap may be several eV too narrow.", "r²SCAN+U can choose the wrong magnetic order, or give one to a crystal that really has none."], "caution": "Some of these results are doubtful; see the notes after them.", "values": {"formation_energy_eV_per_atom": -2.704, "energy_above_hull_meV_per_atom": 16, "band_gap_eV": 2.22, "gap_is_direct": true, "least_direct_gap_eV": 2.22, "density_g_per_cm3": 3.88, "volume_Å3_per_atom": 14.97, "magnetic_order": "antiferromagnetic", "kind_of_order_is_decided_in_this_method": true, "net_moment_μB_per_formula_unit": 0.0, "dimensions_of_bonding": 3, "is_polar": true, "nearest_neighbours_Å": {"Cu–F": 1.87, "Cr–F": 1.9, "Rb–F": 2.87}, "neighbours": {"Rb1": "9 F at 2.87 to 3.37 Å [2 more F at 3.50 Å]", "Rb2": "10 F at 3.01 to 3.47 Å [4 more F at 3.64 to 3.69 Å]", "Cu": "6 F at 1.87 to 2.11 Å [CuF₆ octahedron, uneven bonds, angles 85 to 98°]", "Cr": "6 F (4 at 1.90 and 2 at 1.92 Å) [CrF₆ octahedron, angles 86 to 94°]", "F1": "2 Cr at 1.92 Å (146° apart)", "F2": "2 Cu at 1.88 Å (138° apart) and 1 Rb at 2.87 Å", "F3": "2 Cu at 1.87 Å (134° apart) and 1 Rb at 3.47 Å", "F4": "2 Cr at 1.92 Å (144° apart) and 1 Rb at 3.06 Å", "F5 and F6": "1 Cr at 1.90 Å, 1 Cu at 2.07 to 2.11 Å (Cr–F–Cu 133 to 135°) and 2 Rb at 3.01 to 3.37 Å", "F7 and F8": "1 Cr at 1.90 Å, 1 Cu at 2.05 to 2.09 Å (Cr–F–Cu 132 to 133°) and 2 Rb (1 at 2.99 to 3.05 and 1 at 3.42 to 3.46 Å)"}, "shortest_distances_of_other_pairs_Å": {"Cu–Cu": 3.45, "Cu–Cr": 3.63, "Cr–Cr": 3.66, "Rb–Cu": 3.95}, "lowest_mixture_of_other_formulas": [{"formula": "CuF2", "space_group": "P2_1/c", "share_of_atoms": 0.333, "formation_energy_eV_per_atom": -1.878, "structure_is_from": "the Materials Project"}, {"formula": "Rb2Cr5F17", "space_group": "Cmcm", "share_of_atoms": 0.333, "formation_energy_eV_per_atom": -3.085}, {"formula": "Rb2CrF5", "space_group": "Pnma", "share_of_atoms": 0.333, "formation_energy_eV_per_atom": -3.13, "structure_is_from": "the Materials Project"}], "energy_above_that_mixture_meV_per_atom": -6}, "structure": {"cell": {"a": 10.084, "b": 10.533, "c": 6.972, "beta": 133.32}, "sites": [["Rb", "2a", 0, 0, 0], ["Rb", "2b", 0, 0.2652, 0.5], ["Cu", "4c", 0.0001, 0.6641, 0.2524], ["Cr", "4c", 0.2494, 0.9177, 0.749], ["F", "2a", 0, 0.3649, 0], ["F", "2a", 0, 0.728, 0], ["F", "2b", 0, 0.595, 0.5], ["F", "2b", 0, 0.9742, 0.5], ["F", "4c", 0.2034, 0.7955, 0.8981], ["F", "4c", 0.2068, 0.7994, 0.5067], ["F", "4c", 0.2122, 0.5429, 0.405], ["F", "4c", 0.2147, 0.5393, 0.018]], "relaxed_in": "r²SCAN+U (U = 3 eV on Cu and 1 eV on Cr)", "before_relaxation": {"source": "a calculated one from the Materials Project", "space_group": "Imma", "cell": {"a": 7.174, "b": 7.42, "c": 10.582}, "sites": [["Rb", "4e", 0, 0.25, 0.6197], ["Cu", "4c", 0.25, 0.25, 0.25], ["Cr", "4a", 0, 0, 0], ["F", "4e", 0, 0.25, 0.3188], ["F", "4e", 0, 0.25, 0.9377], ["F", "16j", 0.1957, 0.0444, 0.1217]]}}, "notes_on_the_results": {"notes": ["The crystal's relaxation began in space group Imma with 18 atoms in the primitive cell, and didn't keep that symmetry.", "Through its 6 F, Cu shares corners with 2 Cu (Cu–F–Cu 134 to 138°) and 4 Cr. Through its 6 F, Cr shares corners with 4 Cu and 2 Cr (Cr–F–Cr 144 to 146°). That count leaves out Rb.", "The crystal lies 16 meV per atom above another structure of this formula, one built by analogy with a form of KCuCrF₆, in space group Pnma. That structure has a formation energy of −2.720 eV per atom and 14.0 Å³ per atom, and is listed with 36 atoms in its primitive cell. On its own mesh of k-points, that structure's gap is 2.1 eV in r²SCAN+U (a full calculation may find another magnetic order, and a gap that differs by about 1 eV).", "Occupations of the d shells' natural orbitals, out of 1 for each spin, with U = 1 eV on Cr and 3 eV on Cu: Cu, majority 1.00, 0.99 × 4 and minority 1.00 × 3, 0.99, 0.19; Cr, majority 0.97 × 3, 0.25, 0.23 and minority 0.21, 0.19, 0.09 × 2, 0.08.", "The electrons with a U may settle in several states, and this is the lowest that a search found in this cell."]}, "run_times": {"relaxation_and_ground_state": ["r²SCAN+U single point, 12 runs: from 11 s (18 atoms, 3×3×3 k-mesh, light settings) to 71 s (18 atoms, 45 k-points, spin-polarised) on 4 vCPUs, summing to 6.6 min.", "r²SCAN+U single point, 14 runs (spin-polarised): from 8 s (36 atoms, 16 k-points, light settings) to 1.9 min (36 atoms, 96 k-points) on 16 vCPUs, summing to 7.1 min.", "r²SCAN+U search for the lowest filling of the orbitals, 3 runs (spin-polarised, light settings): from 23 s (18 atoms, 2×2×2 k-mesh) to 3.6 min (18 atoms, 12 k-points) on 4 vCPUs, summing to 4.7 min.", "r²SCAN+U relaxation, 4 runs (spin-polarised): from 17 s (18 atoms, 45 k-points, 7 steps) to 90 s (36 atoms, 24 k-points, 10 steps) on 16 vCPUs, summing to 3.6 min.", "r²SCAN+U single point with band energies, 2 runs (36 atoms, 96 k-points, spin-polarised): 90 s (bands at 52 k-points) and 2.1 min (bands at 22 k-points) on 16 vCPUs.", "Together these used 4.6 vCPU-hours."]}}